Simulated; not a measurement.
{"fragment": "SiH2CH3", "formula": "SiCH5", "covered_by": "Mo*, 24 in the cell, or 19.4 a nm²", "face": "tetragonal MoSi₂(112)", "about": "Part of a network of reactions for the thermal atomic layer deposition of MoSi2 on itself. The slab was cut from the crystal at rev-vdW-DF2's lattice (a = 3.215, c = 7.867 Å), and is 8.3 Å thick, with its lowest 57% of atoms held and Si outermost. In rev-vdW-DF2 it had the lowest surface energy of 19 endings of 9 low-index faces that aren't polar, each in its smallest cell, at chemical potentials midway between those of the film's equilibria with its two neighbouring solids. In rev-vdW-DF2's tests of this slab with Cl, CO and an adatom, a finer k-mesh than the energies' moved an energy of adsorption by up to 0.02 eV (1.8%), a wider cell (where the site was the same) by 0.03 eV (2.3%), and more held layers by 0.09 eV (7.4%), where the percentages are of those energies' mean size. Its outer atoms shift off their symmetric places, in patterns that lie within 0.02 eV a cell of one another. The film is taken to be this form of the crystal, though it may grow in another, or be amorphous.", "method": "Plane-wave PAW DFT in our DFT code. rev-vdW-DF2 made the structures and vibrations, from starts that learned potentials proposed, and r²SCAN+rVV10, optB88-vdW and RPBE are single points on those structures. optB88-vdW is close kin to rev-vdW-DF2, so their agreement shows little. RPBE has no dispersion, so it binds large fragments too weakly, to the slab and to each other. A star marks what is adsorbed. Energies are electronic, with no zero-point energy unless they say so. PET-MAD ran with D3 dispersion. The slab is Mo24Si60, with its lowest 48 atoms held, in a cell of 1.24 nm² by 27.5 Å, with a dipole correction. Its k-mesh is 2×2 shifted for structures and 3×3 for energies, which are extrapolated from a Gaussian smearing of 0.2 eV. Each energy had a search for lower electronic states. rev-vdW-DF2's also tested for a magnet, and the other methods have spin only where it found one. In a bond or a structure the slab's atoms are marked (s) and the layer's (l), and z is from the slab's highest atom under the layer alone. Atoms count as bonded within 1.22 times the sum of their covalent radii plus 0.1 Å, and hollows of different stacking aren't told apart. Wavenumbers are with the slab held still, so by the reduced mass the stretch of a bond to one of its atoms is too low, by up to about half where that atom is much the lighter. The layer is held still too, so the stretch of a heavy atom's bond to one of its light atoms can be several times too low. The layer serves as the surface. Its atoms stay near their places in the lowest arrangement found in which all touch the slab, and none of the slab's moves by over about 1.8 Å. Each energy is taken against that layer alone. Whatever the equation names is added to the whole layer. Whether such a layer would form, or last at a process's temperature, isn't tested here.", "the_layer_alone_in_rev-vdW-DF2": {"copies_by_their_bonds": {"Mo to 1 Si": 9, "Mo to 2 Mo and 5 Si": 6, "Mo to 1 Mo and 2 Si": 3, "Mo to 1 Mo and 3 Si": 3, "Mo to 2 Si": 3}, "contacts_of_bonding_length_between_copies": {"Mo–Mo": 73}}, "known_errors": ["Against 9 binding energies of H, O and small molecules on Ru, Rh and Ir, derived from measurements, the mean absolute error was 0.33 eV (29% of the mean size) in rev-vdW-DF2, 0.49 (43%) in r²SCAN+rVV10, 0.33 (29%) in optB88-vdW and 0.29 (25%) in RPBE. In rev-vdW-DF2, all of them were too strong. RPBE's error is mostly that of NH₃ and two alkanes, which it binds too weakly or not at all. In rev-vdW-DF2, 7 differences between them of over 0.2 eV (0.61 on average) were 25% off, and 100% had the right sign. So rev-vdW-DF2 missed our pass mark (0.2 eV and 25%, with differences under 50% off and 85% right in sign). Trends between faces are barely tested. No measured case had a halogen, a precursor or a large ligand, or was on Mo or a compound.", "That check is of clean faces. Among spectators only two values were checked, water's binding among O on Ru and CO's barrier to burning among O on Rh (with 0.44 of a layer, against the measured 0.5), and the mean absolute error was 0.18 eV (20% of the mean size) in rev-vdW-DF2, 0.33 (37%) in r²SCAN+rVV10, 0.18 (21%) in optB88-vdW and 0.27 (30%) in RPBE. These are too few for a pass.", "A lower arrangement may exist. A fragment that is no step's reactant has seldom had such a start.", "Of 161 random states and tops on covered faces, a search twice as long from another seed found one lower by over 0.1 eV for 29 (18%), by 1.12 eV at most, and only a higher one for 25. It found one for 1 of the 2 that had none.", "In 14 random cases with no spin in the narrower cells, VASP's r²SCAN+rVV10 gave the saddles' heights over their two ends within 0.008 eV of this program's on average (1.0% of their mean size), and 0.04 eV at worst."], "search": "The learned potential PET-MAD relaxed 40 starts, and then 16 changes to the lowest. Another learned potential relaxed the lowest again, with more starts. DFT relaxed 3 of the proposed structures.", "reaction": "CH4(g) + SiH4(g) → SiH2CH3* + 1.5 H2(g)", "its_energy_eV": {"covered": {"rev-vdW-DF2": -2.66, "r²SCAN+rVV10": -2.86, "optB88-vdW": -2.53, "RPBE": -2.11, "range": "0.75 eV, 30% of their mean size (0.33 eV without RPBE)", "signs": "agree"}, "clean": {"rev-vdW-DF2": -0.62, "r²SCAN+rVV10": -0.67, "optB88-vdW": -0.66, "RPBE": -0.16}}, "rise_from_the_clean_face_eV": {"rev-vdW-DF2": -2.04, "r²SCAN+rVV10": -2.19, "optB88-vdW": -1.87, "RPBE": -1.95, "range": "0.32 eV, 16% of their mean size (0.32 eV without RPBE)", "signs": "agree"}, "in_rev-vdW-DF2": {"bonded": "Si to 4 Mo; H to 1 Mo (×2)", "bonded_on_the_clean_face": "Si to 1 Si", "bonds_to_the_slab_Å": {"Si5–Mo(l)": [2.56, 2.57, 2.6, 2.92], "H6–Mo(l)": [1.83], "H7–Mo(l)": [1.82]}, "own_bonds_Å": {"C1–H2": 1.1, "C1–H3": 1.1, "C1–H4": 1.1, "C1–Si5": 1.89, "Si5–H6": 1.76, "Si5–H7": 1.73}, "bader_charge_e": -0.53, "bader_charges_e": {"C1": -0.7, "H2": 0.02, "H3": 0.02, "H4": 0.02, "Si5": 1.16, "H6": -0.51, "H7": -0.54}, "work_function_eV": {"the_layer_alone": 4.26, "with_it": 4.41}, "wavenumbers_cm-1": "107 112 130 197 220 266 473 575 691 744 753 922 1049 1226 1398 1400 1508 1536 2944 3023 3027", "structure_Å": "C1 0.00 0.00 6.01; H2 -0.71 0.79 6.28; H3 0.82 0.00 6.74; H4 -0.52 -0.96 6.06; Si5 0.64 0.27 4.26; H6 1.96 -0.89 4.41; H7 1.64 1.61 4.69; Mo(l) 2.11 -1.06 2.59; Mo(l) 1.88 2.10 2.95; Mo(l) -0.99 1.95 2.50; Mo(l) -0.32 -0.47 2.01"}, "doubts": ["Some of these results are doubtful; see the notes after them."], "notes_on_the_results": {"doubts": ["SiH2CH3* moves distant atoms of the slab or the layer by up to 0.87 Å, so its energy may include a change of the face itself.", "In rev-vdW-DF2 1 of 3 starts of SiH2CH3* didn't stay as they were. The lowest of those became SiCH3* + 2 H*, 0.22 eV below the given state, which may be short-lived."]}, "run_times": ["a search for a fragment's layers with the learned potential PET-MAD (112 atoms): 2,851 s on 16 vCPUs (AMD EPYC).", "anneals by molecular dynamics, and relaxations with a learned potential, and not DFT (108 atoms): 99 s on one shared H100.", "relaxations with a learned potential, and not DFT, 2 runs (108 to 115 atoms): 1 to 8 s each on one shared H100.", "rev-vdW-DF2 relaxation of a slab in our DFT code, 8 runs (108 to 115 atoms): 120 to 456 s each on 16 vCPUs (AMD EPYC).", "rev-vdW-DF2 single point on a slab in our DFT code, with a search for lower electronic states, 4 runs (108 to 115 atoms): 69 to 805 s each on 16 vCPUs (AMD EPYC, Intel Xeon).", "a search for a fragment's poses with the learned potential PET-MAD (115 atoms): 757 s on 16 vCPUs (Intel Xeon).", "r²SCAN+rVV10 single point on a slab in our DFT code, with a search for lower electronic states, 2 runs (108 to 115 atoms): 256 to 576 s each on 16 vCPUs (AMD EPYC, Intel Xeon).", "optB88-vdW single point on a slab in our DFT code, with a search for lower electronic states, 2 runs (108 to 115 atoms): 121 to 135 s each on 16 vCPUs (Intel Xeon).", "RPBE single point on a slab in our DFT code, with a search for lower electronic states, 2 runs (108 to 115 atoms): 116 to 173 s each on 16 vCPUs (Intel Xeon).", "rev-vdW-DF2 force constants of an adsorbate by finite differences in our DFT code, 2 runs (115 atoms): 411 to 849 s each on 16 vCPUs (AMD EPYC, Intel Xeon)."]}